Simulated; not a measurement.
{"formula": "SnS", "space_group": "P4/nmm", "property": "one free layer's structure and bands, and the energy to peel it off the crystal", "method": {"name": "r²SCAN+rVV10, with HSE06 for the gap that is marked so", "program": "dft", "known_error": "In our tests its exfoliation energies lay within the wide scatter of measurements for three crystals and 35% under the one measurement for a fourth, the gaps of 11 monolayers were on average a fifth narrower than tunnelling spectra give on a substrate (which itself narrows them), and the ionisation energies of three dichalcogenides were within 0.15 eV of the usual values on a substrate, so that with the narrow gaps their affinities came out 0.4 to 0.6 eV too large, while wide-gap BN's ionisation energy was 1.5 eV too small. Those tests were all without HSE06."}, "notes": ["The layer's other figures leave out spin–orbit coupling.", "The layer was relaxed with about 14 Å of vacuum between its images, keeping its symmetry, and wasn't tested for distortions or unstable vibrations. Its cell is converged to about 0.3% by its stress, with any steps made between relaxations in fixed cells.", "The space group and the ground state are the bulk crystal's, as are the sizes of the errors in the later notes, though their warnings about the method hold for the layer too."], "caution": "Some of these results are doubtful; see the notes after them.", "structure": {"free_layer": {"layer_group_in_its_standard_setting": "p4/nmm", "cell": {"a": 4.055, "b": 4.055, "gamma": 90.0}, "columns": ["element", "x", "y", "height_Å"], "atoms": [["Sn", 0.5, 0.5, -1.48], ["Sn", 0.0, 0.0, 1.48], ["S", 0.0, 0.0, -1.066], ["S", 0.5, 0.5, 1.066]], "relaxed_in": "r²SCAN+rVV10"}, "bulk_crystal": {"origin_choice": 2, "cell": {"a": 4.032, "c": 6.29}, "sites": [["Sn", "2c", 0.25, 0.25, 0.24], ["S", "2c", 0.25, 0.25, 0.8325]], "relaxed_in": "r²SCAN+rVV10", "starting_structure": "a calculated one from the Alexandria database"}}, "values": {"exfoliation_energy_meV_per_Å2": 21.5, "exfoliation_energy_meV_per_atom": 88, "exfoliation_energy_from_a_better_stacking_meV_per_Å2": 29.6, "layer_band_gap_eV": 1.72, "layer_gap_is_direct": null, "layer_least_direct_gap_eV": 1.76, "layer_least_direct_gap_at": "Γ", "layer_band_gap_hse06_eV": 2.08, "layer_band_gap_with_spin_orbit_eV": 1.71, "layer_ionisation_energy_eV": 4.76, "layer_electron_affinity_eV": 3.04, "layer_magnetic_order": "none", "layer_thickness_between_outermost_nuclei_Å": 2.96, "layer_strain_when_freed_percent": 0.6, "layer_spacing_in_the_crystal_Å": 6.29, "shortest_contact_between_layers_Å": 3.73}, "ground_state": {"method": "r²SCAN+rVV10", "program": "dft", "energy_above_hull_meV_per_atom": 62, "magnetic_order": "none"}, "notes_on_the_results": {"notes": ["By an estimate from runs of rigid layers, the crystal would gain 8.1 meV/Å² by sliding its layers to another stacking.", "The layer's gap comes out indirect, with its valence top at a point 0.8 of the way from Γ to X and its conduction bottom at Γ, but by under 0.1 eV, too little for the method to settle.", "In HSE06, by the DFT code, at the same positions and without spin–orbit coupling, the layer's gap is 2.08 eV, direct or nearly so. The crystal's gap in HSE06 is 1.05 eV.", "In the DFT code's r²SCAN+rVV10, the layer's gap is 1.71 eV with spin–orbit coupling and 1.72 eV without.", "The shortest contact between the crystal's layers is Sn–S, which may be partly a chemical bond, unlike those in the van der Waals crystals of our tests.", "The remaining notes are on the crystal's structure and ground state.", "The crystal lies 62 meV per atom above another structure of this formula, a measured one (COD 8104281) in space group Pnma.", "At its size, the gap in r²SCAN+rVV10 is typically 20 to 40% too narrow, by our tests, and can be under half the real one."]}, "run_times": {"this_property": ["r²SCAN+rVV10 single point, 24 runs (4 atoms): from 5 s to 16 s (both of those: 384 k-points) on 4 vCPUs (AMD EPYC), summing to 3.8 min.", "r²SCAN+rVV10 relaxation in a fixed cell, 3 runs (4 atoms, 64 k-points, cell with vacuum, 4 steps): 7 to 10 s each on 4 vCPUs (AMD EPYC), summing to 26 s.", "r²SCAN+rVV10 single point with band energies, 8 runs (4 atoms, cell with vacuum): from 7 s (36 k-points, bands at 5 k-points) to 11 s (32 k-points, bands at 40 k-points) on 4 vCPUs (AMD EPYC), summing to 73 s.", "HSE06 single point with band energies, 2 runs (4 atoms): 11 s (36 k-points, bands at 6 k-points) and 14 s (245 k-points, bands at 9 k-points) on 16 vCPUs (AMD EPYC).", "r²SCAN+rVV10+SOC single point with band energies (4 atoms, 32 k-points, bands at 12 k-points, cell with vacuum): 13 s on 4 vCPUs (AMD EPYC).", "Together these used 29 vCPU-minutes."]}}